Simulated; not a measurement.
{"formula": "Ba5In4Bi5", "space_group": "P4nc", "property": "relaxed structure and formation energy", "method": {"name": "r²SCAN+rVV10", "program": "our DFT code", "known_error": "On compounds with a large volume per atom in our tests, it missed measured formation enthalpies by 0.06 eV per atom and volumes by 1.7% on average. Its competing phases and elements may have used one too. Put on one zero, their energies agreed within 0.13 meV per atom in nine of ten, but about one magnetic run in fifty ended in another state."}, "notes": ["A learned potential took the relaxation's first steps, and DFT finished it. No distortion of lower symmetry was looked for, except any that an order of spins or orbitals brings, so the crystal may be unstable against one.", "The values with spin–orbit coupling rest on a further run, with no atom moved. All the others leave it out. In our tests on six compounds, our DFT code and VASP differed by 0.01 eV per atom on average in the coupling's effect on the formation energy.", "The hull is built from a list of measured and predicted phases of these elements, in the same method. Most of those were relaxed by a learned potential and then loosely by DFT, which in a few left the potential's cell as it was.", "Without spin–orbit coupling, which lowers free atoms of Tl, Pb, Bi and Po, the cohesive energy is too high.", "The states at the Fermi level are averaged over about 0.1 eV.", "A label such as Ba1 counts that element's sites, in the structure's order.", "The formation energy is relative to bcc Ba, fcc In and rhombohedral Bi.", "Our list of phases has no other structure of this formula, so none was compared."], "values": {"formation_energy_eV_per_atom": -0.851, "energy_above_hull_meV_per_atom": 9, "cohesive_energy_eV_per_atom": 3.31, "band_gap_eV": 0.0, "states_at_fermi_level_per_eV_per_atom": 0.61, "unenhanced_sommerfeld_coefficient_mJ_per_K2_per_mol_of_atoms": 1.43, "density_g_per_cm3": 7.15, "volume_Å3_per_atom": 36.35, "magnetic_order": "none", "formation_energy_with_spin_orbit_eV_per_atom": -0.863, "band_gap_with_spin_orbit_eV": 0.0, "states_at_fermi_level_with_spin_orbit_per_eV_per_atom": 0.46, "dimensions_of_bonding": 3, "is_polar": true, "nearest_neighbours_Å": {"In–Bi": 2.91, "Ba–Bi": 3.47}, "neighbours": {"Ba1": "5 Bi (1 at 3.47 and 4 at 3.49 Å) and 4 In at 3.67 Å", "Ba2": "6 Bi (5 at 3.54 to 3.70 and 1 at 4.18 Å) and 4 In at 3.70 to 4.08 Å [1 more Bi at 4.94 Å]", "In": "3 Bi (1 at 2.91, 1 at 3.28 and 1 at 3.36 Å), 2 In at 2.97 Å and 4 Ba at 3.67 to 3.87 Å", "Bi1": "4 In at 3.28 Å and 5 Ba (1 at 3.47 and 4 at 3.54 Å)", "Bi2": "2 In at 2.91 and 3.36 Å and 6 Ba (5 at 3.49 to 3.70 and 1 at 4.18 Å) [1 more Ba at 4.94 Å]"}, "lowest_mixture_of_other_formulas": [{"formula": "Ba5In2Bi6", "space_group": "Pbam", "share_of_atoms": 0.542, "formation_energy_eV_per_atom": -0.927, "structure_is_by_analogy": true}, {"formula": "Ba3InBi3", "space_group": "Pnma", "share_of_atoms": 0.25, "formation_energy_eV_per_atom": -0.997, "structure_is_by_analogy": true}, {"formula": "BaIn4", "space_group": "I4/mmm", "share_of_atoms": 0.208, "formation_energy_eV_per_atom": -0.516, "structure_is_from": "the Materials Project"}], "energy_above_that_mixture_meV_per_atom": 9}, "measured": ["The measured Debye temperature is 134 K, from the low-temperature heat capacity, on a single crystal (Ma et al., arXiv:2210.04159, 2022).", "The measured electron–phonon coupling is 0.8, by McMillan's formula from the critical temperature, on a single crystal (Ma et al., arXiv:2210.04159, 2022).", "The measured superconducting critical temperature is about 4.1 K, by resistivity, magnetisation and heat capacity, on a single crystal (Ma et al., arXiv:2210.04159, 2022).", "The measured Sommerfeld coefficient is 37.4 mJ/K² per mole of formula units, from 3 to 7 K, from the normal state's heat capacity, on a single crystal (Ma et al., arXiv:2210.04159, 2022).", "Measured: Sommerfeld coefficient 2.67 mJ/(K² mol of atoms) (from 3 to 7 K, from the normal state's heat capacity, on a single crystal)."], "structure": {"cell": {"a": 10.633, "c": 9.002}, "sites": [["Ba", "2a", 0, 0, 0], ["Ba", "8c", 0.1049, 0.3115, 0.3223], ["In", "8c", 0.0732, 0.8169, 0.6659], ["Bi", "2a", 0, 0, 0.3852], ["Bi", "8c", 0.1108, 0.6906, 0.005]], "relaxed_in": "r²SCAN+rVV10", "before_relaxation": {"source": "a calculated one from the Materials Project", "space_group": "P4nc", "cell": {"a": 10.789, "c": 9.155}, "sites": [["Ba", "2a", 0, 0, 0], ["Ba", "8c", 0.1053, 0.31, 0.3243], ["In", "8c", 0.0721, 0.8156, 0.6674], ["Bi", "2a", 0, 0, 0.3863], ["Bi", "8c", 0.1097, 0.6904, 0.0059]]}}, "notes_on_the_results": {"notes": ["The relaxed crystal is itself among the listed phases, one from the Materials Project, and the Materials Project or the COD lists a sample in its space group.", "No moments survive from a start with parallel spins."]}, "run_times": {"relaxation_and_ground_state": ["The learned potential PET-MAD, first guess at the structure, which DFT may not use (28 atoms): 10 s on 4 vCPUs (AMD EPYC).", "Our DFT code, r²SCAN+rVV10 single point, 3 runs (28 atoms): from 16 s (36 k-points, light settings) to 32 s (3×3×3 k-mesh, spin-polarised) on 16 vCPUs (AMD EPYC), summing to 72 s.", "Our DFT code, r²SCAN+rVV10 relaxation, 2 runs (28 atoms): 47 s (96 k-points, 2 steps) and 70 s (36 k-points, 6 steps) on 16 vCPUs (AMD EPYC).", "Our DFT code, r²SCAN+rVV10 single point with band energies (28 atoms, 54 k-points, bands at 48 k-points): 93 s on 16 vCPUs (AMD EPYC).", "Our DFT code, r²SCAN+rVV10 single point with density of states (28 atoms, 36 k-points, 288-point k-mesh for the density of states): 55 s on 16 vCPUs (AMD EPYC).", "Our DFT code, r²SCAN+rVV10+SOC single point with density of states (28 atoms, 36 k-points, 288-point k-mesh for the density of states): 4.9 min on 16 vCPUs (AMD EPYC).", "Together these used 2.8 vCPU-hours."]}}